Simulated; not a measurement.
{"formula": "In(OH)3", "space_group": "R-3", "property": "relaxed structure and ground state", "method": {"name": "PBE+D3", "program": "dft", "in_general": "The crystal is relaxed with density functional theory in a plane-wave PAW code, using PBE+D3, with spin. That is PBE, a GGA functional, with the D3(BJ) correction for dispersion forces. DFT starts from a learned potential's guess (PET-MAD or PET-OMat) where that lies near the starting structure, and from the starting structure too where the guess goes far. A few collinear magnetic orders are tried wherever a moment survives, and the relaxation keeps the starting symmetry unless such an order lowers it. All this is at 0 K, for perfectly ordered crystals, without zero-point energy, spin–orbit coupling or a Hubbard U.", "caveats": ["The real crystal is cubic, with each H in one of two places at random. This is an ordered model of it."]}, "values": {"volume_Å3_per_atom": 9.12, "density_g_per_cm3": 4.31, "formation_energy_eV_per_atom": -1.301, "band_gap_eV": 2.86, "least_direct_gap_eV": 2.96, "magnetic_order": "none"}, "structure": {"cell": {"a": 11.343, "c": 6.878}, "sites": [["In", "3a", 0, 0, 0], ["In", "9e", 0.5, 0, 0], ["O", "18f", 0.0046, 0.1639, 0.1742], ["O", "18f", 0.0548, 0.2732, 0.6079], ["H", "18f", 0.0252, 0.599, 0.647], ["H", "18f", 0.0767, 0.8807, 0.7377]], "relaxed_in": "PBE+D3", "starting_structure": "a calculated one from the Materials Project", "before_relaxation": {"space_group": "R-3", "cell": {"a": 11.299, "c": 6.842}, "sites": [["In", "3a", 0, 0, 0], ["In", "9e", 0.5, 0, 0], ["O", "18f", 0.0059, 0.1628, 0.1761], ["O", "18f", 0.0541, 0.2744, 0.6059], ["H", "18f", 0.0256, 0.6002, 0.6485], ["H", "18f", 0.0758, 0.8808, 0.7379]]}}, "notes_on_the_results": {"notes": ["Relaxed In(OH)₃: space group R-3, 28 atoms in the primitive cell, 9.12 Å³ per atom, 4.31 g/cm³", "Neighbours: In1 has 6 O at 2.19 Å [InO₆ octahedron]. In2 has 6 O (2 at 2.18, 2 at 2.19 and 2 at 2.21 Å) [InO₆ octahedron, angles 86 to 94°]. O1 has 1 H at 1.00 Å and 2 In at 2.18 and 2.19 Å (In–O–In 133°). O2 has 1 H at 1.00 Å and 2 In at 2.19 and 2.21 Å (In–O–In 131°). H1 has 1 O at 1.00 Å, and faces 1 O at 1.81 Å (O–H···O 175°). H2 has 1 O at 1.00 Å, and faces 1 O at 1.66 Å (O–H···O 173°). The shortest In–In distance is 4.00 Å.", "Formation energy: −1.301 eV per atom, from fcc In (space group Fm-3m, not its usual form), O₂ molecules and H₂ molecules.", "Magnetism: no moments survive from a start with parallel spins.", "Band gap (PBE+D3): 2.86 eV, indirect, from the zone-boundary point k = (0, 1, 0.5) to Γ. The least direct gap is 2.96 eV, at Γ. Here k is in the reciprocal axes of the conventional cell."]}, "run_times": {"this_calculation": ["The learned potential PET-MAD, first guess at the structure, which DFT may not use (28 atoms): 15 s on 4 vCPUs (AMD EPYC).", "PBE+D3 single point, 2 runs (28 atoms): 8 s (32 k-points, spin-polarised) and 15 s (175 k-points) on 4 vCPUs (AMD EPYC).", "PBE+D3 relaxation (28 atoms, 32 k-points, 6 steps): 9 s on 4 vCPUs (AMD EPYC).", "PBE+D3 single point with band energies, 2 runs (28 atoms, 32 k-points): 5 s (bands at 6 k-points) and 9 s (bands at 41 k-points) on 4 vCPUs (AMD EPYC).", "s-dftd3, D3 dispersion energies at several volumes (28 atoms): 1 s on 4 vCPUs (Intel Xeon).", "Together these used 4.1 vCPU-minutes."]}}